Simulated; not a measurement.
{"formula": "SnCl2", "space_group": "Pnma", "property": "large polarons", "method": {"name": "r²SCAN+rVV10, by Fröhlich's model and Feynman's solution of it, from the band masses, the Born charges and the vibrations at Γ, with the response to a field in r²SCAN", "program": "dft", "known_error": "In our tests on six simple semiconductors and halides, the electrons' coupling lay within 20% of the value that follows from measurements in five (listed by Devreese, arXiv:cond-mat/0004497) and was half of it in CuCl (whose measured phonon we took from memory), and holes, edges of d or f bands and compounds of Pb, Bi or Po weren't tested."}, "notes": ["Spin–orbit coupling is left out. Where an edge is made of the levels of Sn, other than s levels, it can change that carrier's mass severalfold, and the other values change with the mass.", "Masses are in electron masses, at the polar phonons' energy from each band edge, and α is the Fröhlich coupling. The model leaves out short-range forces, which can trap a carrier whatever its α.", "Here k is in the reciprocal vectors of the cell that is given.", "The remaining notes are on the crystal's structure and ground state.", "The gap of a halide in r²SCAN+rVV10 is typically 25 to 35% too narrow, by our tests."], "caution": "Some of these results are doubtful; see the notes after them.", "structure": {"cell": {"a": 7.827, "b": 4.316, "c": 9.304}, "sites": [["Sn", "4c", 0.2306, 0.25, 0.0708], ["Cl", "4c", 0.0226, 0.25, 0.8479], ["Cl", "4c", 0.1431, 0.25, 0.4222]], "relaxed_in": "r²SCAN+rVV10", "starting_structure": "a calculated one from the Materials Project"}, "values": {"electron_frohlich_coupling": 5.4, "electron_polaron_binding_meV": 134, "electron_polaron_mass_m_e": null, "hole_frohlich_coupling": 5.42, "hole_polaron_binding_meV": 139, "hole_polaron_mass_m_e": null, "mean_longitudinal_polar_phonon_meV": 23}, "ground_state": {"method": "r²SCAN+rVV10", "program": "dft", "energy_above_hull_meV_per_atom": 0, "magnetic_order": "none"}, "notes_on_the_results": {"notes": ["ε∞ is 4.73 and ε₀ is 59.2, and 1/ε∞ − 1/ε₀, as a mean over directions, is 0.187. The longitudinal polar modes that screen most lie between 13 and 32 meV.", "Electrons, at the zone-boundary point k = (0.5, 0, 0.5): the conductivity mass is 0.84, and α uses ⟨√m⟩² = 1.4, over 2 bands. Summed over the polar modes, α is 5.40, and with a mean phonon of 23 meV the length √(ħ/2mω) is 11.0 Å. The polaron is bound by 134 meV, and its mass is 6.7. With the band's anisotropy, the coupling adds to the polaron's mass, to first order, as α = 7.63 would in a round band. The bands' mixing, which is left out, would make the polaron heavier. By direction and band, the masses run from about 0.40 to 5.3 or more, so one mass stands for them only roughly. The polaron's mass counts as no value, since at so strong a coupling it rises steeply with any error in α, and the carrier may trap itself.", "Holes, at a point near k = (0, 0.33, 0): the conductivity mass is 1.4, and α uses ⟨√m⟩² = 1.4. Summed over the polar modes, α is 5.42, and with a mean phonon of 24 meV the length √(ħ/2mω) is 10.8 Å. The polaron is bound by 139 meV, and its mass is 7.2. With the band's anisotropy, the coupling adds to the polaron's mass, to first order, as α = 5.65 would in a round band. The polaron's mass counts as no value, since at so strong a coupling it rises steeply with any error in α, and the carrier may trap itself.", "Each band within 0.12 eV of an edge is calculated out to 0.4 Å⁻¹ from it, and interpolated smoothly between the calculated directions. The conductivity mass is from the carriers' mean squared speed in those bands, by Boltzmann's weights. Their kT is set to two fifths of the phonons' energy, so that a parabolic band's current would be carried at that energy.", "For the coupling and the range of masses, a band is taken as a parabola in each direction, which understates α and the polaron's mass where it flattens further out. Where it doesn't reach the phonons' energy, the parabola is fitted where it comes nearest to that, and is rough. In the coupling, a split-off band counts by its Boltzmann factor at 300 K, or is left out if it's over 0.04 eV away and flat in some direction. A polaron's mass is the conductivity mass times the factor that Feynman's whole solution gives for the ellipsoid that best fits its band.", "The lowest vibration at Γ, at 17 cm⁻¹, is too near zero to tell whether the crystal would distort.", "The remaining notes are on the crystal's structure and ground state.", "The crystal's relaxation began in space group P2_1/c with 24 atoms in the primitive cell, and ended within 0.03 Å of the higher symmetry of space group Pnma."]}, "run_times": {"this_property": ["r²SCAN+rVV10 finite-difference Γ-point phonons with their ground state (12 atoms, 36 k-points): 68 s on 16 vCPUs (Intel Xeon).", "r²SCAN DFPT permittivity and Born charges with their ground state (12 atoms, 36 k-points, further k-points of its own for the field's response): 31 s on 16 vCPUs (Intel Xeon).", "r²SCAN+rVV10 single point with band energies, 2 runs (12 atoms, 36 k-points): 7 s (bands at 56 k-points) and 9 s (bands at 99 k-points) on 16 vCPUs (Intel Xeon).", "r²SCAN+rVV10 single point with band energies (12 atoms, 36 k-points, bands at 1 k-point): 6 s on 4 vCPUs (Intel Xeon).", "Together these used 31 vCPU-minutes."]}}